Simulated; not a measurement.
{"material": "amorphous SiO₂/largely crystalline HfO₂ with an oxide layer of 50% Ca and 50% Ga", "family": "dipole layers between amorphous silica and largely crystalline hafnia", "design": {"dopant": "Ca", "codopant": "Ga", "share": 50}, "added_cations_1e14_per_cm2": {"Ca": 3.63, "Ga": 3.63}, "method": "Learned potentials made this structure. NEP89 quenched the two films, and PET-MAD relaxed them, and then, with every mass set to 25 u, melted the middle of the stack at 5000 K, held it at 3200 K for 4.5 ps, cooled it to 1400 K in 9 ps and then to 100 K, and relaxed it. r²SCAN at 500 eV (PAW, Γ point, dipole correction) then relaxed it for up to 12 steps, towards 0.12 eV/Å. Atoms tagged 0 stayed where the potentials put them, and those tagged 2 moved as one body. The undoped stacks' and crystalline oxides' values were calculated beforehand in the DFT code, with the same PAW files. A threshold shift is the vacuum step of a blank, which is the same stack with a layer of HfO₂, less this stack's.", "check_against_measurements": "This method missed its check: for six elements, differences between mean shifts were 0.32 V off, where 0.25 was allowed and predicting no change gives 0.44. That supports a large change's direction, and not its size. The other quantities are unchecked. No measured shift was compared for Ca. No measured shift was compared for Ga.", "limits": "There is no silicon channel, gate metal or fixed charge, and the layer was put at the interface by hand. The potentials have no explicit long-range electrostatics. PET-MAD's energies favour large dipoles more than r²SCAN's do, so it probably exaggerates differences between layers. The slab's free faces can set its gap. The melt's height is fixed by an assumed volume for each oxide, which the added thickness mostly repeats.", "note": "This is one small glass. Its step scatters from glass to glass by 0.6 to 1.2 V, depending on the layer, so only the mean of many is a prediction. A state's shares are as the DFT code divides it among the atoms, and another division would give other shares.", "zero_of_the_shifts": "The blank only adds HfO₂ to HfO₂, which should shift nothing, yet its vacuum step lies 0.26 ± 0.05 V from that of the stack with no layer, for an unknown cause. So the zero of these shifts is unsure by about that much, and those from the blank were mostly more negative than the measured ones.", "threshold_shift_of_all_cells_V": {"mean": -0.454, "standard_error": 0.081, "cells": 127, "mean_from_the_stack_with_no_layer": -0.193}, "r2SCAN": {"vacuum_step_hafnia_less_silica_eV": -0.149, "slab_gap_eV": 4.065, "highest_filled_state_shares": {"O": 0.96, "Si": 0.0, "Hf": 0.04, "Ga": 0.0, "Ca": 0.0}, "lowest_empty_state_shares": {"O": 0.59, "Si": 0.05, "Hf": 0.14, "Ga": 0.17, "Ca": 0.04}, "threshold_shift_V": -0.398, "largest_force_left_eV_per_angstrom": 0.12, "dopants": {"Ca": {"effective_coordination_number": 4.78, "oxygen_bond_angstrom": 2.35, "share_of_its_oxygens_on_Si": 0.47, "share_of_its_oxygens_on_Hf": 0.63}, "Ga": {"effective_coordination_number": 4.2, "oxygen_bond_angstrom": 1.88, "share_of_its_oxygens_on_Si": 0.36, "share_of_its_oxygens_on_Hf": 0.71}}, "Si_O_Si_bridges": 42, "oxygens_on_one_Si": 11, "O_O_bonds": 0}, "structure_from_the_learned_potentials": {"cell_angstrom": [10.5, 10.5, 29.0], "elements": "O O Si Si O O O O O Si O O O Si Si Si O O Si O Si O O Si O Si O Si O O O O O O O Si Si O Si O Si Si Si O O O Si Si O Si O O O O Si O O Si O O O O O O Si O O O O O Si O Hf O O O O Hf Hf Hf O O O O O Hf O Hf O Hf O O O O Hf Hf O O Hf O O O Hf Hf Hf O O O O Hf O O Hf O O Hf Hf O O O O O O O O Hf O Hf O O O O Hf O O O Hf Hf O Hf O O Hf O O Ga Ga O Ca O Ca Ga O O O O Ca O O Ca Ga O", "tags": "010111000101001111101011001110110110000000100001010000011011101101010011221212221111212121112222121211121222112221121122122111121112122122211212111111111111111111", "positions_angstrom": [[4.548, 9.423, 6.527], [9.859, 3.563, 9.648], [1.286, 8.733, 9.136], [0.591, 2.28, 10.123], [8.458, 4.888, 15.449], [2.425, 1.777, 13.701], [8.358, 1.677, 8.698], [8.595, 7.397, 7.991], [8.01, 4.345, 7.803], [4.631, 5.376, 10.19], [7.079, 8.586, 6.038], [10.366, 1.455, 11.194], [4.397, 6.359, 8.914], [4.321, 5.8, 7.418], [3.467, 7.44, 14.005], [3.66, 1.331, 12.778], [8.794, 8.379, 10.568], [9.002, 4.254, 12.196], [9.642, 4.812, 10.859], [0.946, 1.65, 8.68], [9.339, 7.317, 9.442], [2.76, 8.645, 8.449], [5.941, 1.374, 9.937], [1.614, 5.13, 14.491], [8.089, 6.135, 5.811], [7.242, 4.876, 6.458], [9.112, 7.278, 13.013], [4.608, 2.337, 9.918], [0.666, 9.883, 12.928], [6.336, 0.711, 5.556], [4.566, 6.578, 13.205], [3.231, 5.42, 10.966], [6.229, 2.314, 7.595], [6.911, 5.47, 13.574], [2.072, 4.484, 13.069], [0.662, 1.818, 7.069], [0.393, 9.435, 6.462], [3.767, 2.085, 8.529], [6.037, 2.273, 5.997], [2.039, 2.406, 6.493], [8.977, 3.139, 8.266], [6.831, 1.205, 8.595], [1.964, 9.444, 12.152], [0.237, 0.528, 6.163], [6.647, 10.227, 7.974], [4.456, 2.57, 5.856], [3.451, 2.866, 7.112], [8.272, 8.381, 12.149], [1.895, 8.942, 6.02], [1.952, 4.628, 11.482], [9.952, 2.892, 6.984], [6.951, 3.549, 5.486], [3.434, 4.455, 7.394], [9.718, 8.455, 5.868], [8.378, 7.651, 6.403], [5.041, 3.881, 9.764], [1.772, 3.268, 10.604], [3.227, 8.516, 6.875], [4.165, 8.555, 14.894], [0.591, 5.428, 11.161], [0.134, 5.748, 14.392], [3.613, 6.975, 6.547], [2.02, 3.991, 15.572], [5.866, 5.82, 11.098], [6.135, 9.835, 6.477], [8.824, 5.885, 10.018], [0.512, 7.299, 9.313], [8.14, 9.819, 12.829], [0.296, 9.447, 8.075], [5.799, 5.492, 6.852], [6.03, 6.395, 12.587], [1.607, 9.354, 10.571], [1.568, 0.03, 21.985], [5.403, 8.784, 21.505], [9.318, 6.96, 18.936], [0.2, 0.034, 23.457], [2.014, 8.973, 17.747], [9.405, 1.78, 23.085], [1.568, 7.03, 21.983], [9.405, 8.778, 23.087], [7.429, 5.414, 17.63], [7.327, 8.597, 17.646], [9.55, 10.294, 18.881], [7.495, 2.234, 14.909], [5.448, 7.033, 23.464], [5.543, 8.507, 16.699], [8.26, 0.03, 23.513], [2.808, 1.684, 18.87], [2.68, 1.78, 21.701], [8.054, 5.233, 19.483], [1.495, 3.241, 19.684], [6.86, 3.599, 19.881], [0.201, 7.033, 23.458], [8.26, 3.531, 23.512], [4.152, 8.779, 23.088], [6.817, 7.03, 21.99], [6.956, 10.488, 19.893], [0.153, 5.286, 21.5], [0.34, 9.816, 17.352], [7.928, 1.78, 21.701], [6.962, 6.976, 19.953], [3.322, 2.075, 16.757], [5.848, 1.714, 19.323], [1.568, 3.53, 21.984], [3.068, 8.884, 19.364], [8.259, 7.029, 23.514], [5.448, 0.032, 23.462], [7.929, 5.281, 21.7], [4.509, 7.91, 18.342], [1.122, 5.296, 19.015], [7.931, 8.78, 21.701], [5.449, 3.532, 23.464], [4.152, 5.28, 23.09], [0.804, 10.478, 15.546], [9.732, 4.14, 19.401], [4.153, 1.779, 23.09], [5.767, 1.768, 15.649], [6.244, 6.982, 15.742], [0.154, 8.785, 21.501], [5.402, 5.285, 21.506], [1.94, 7.029, 19.832], [0.2, 3.532, 23.456], [3.008, 3.531, 23.512], [10.31, 2.541, 14.88], [4.266, 2.99, 19.217], [10.118, 2.11, 19.123], [5.912, 10.268, 15.764], [6.817, 0.029, 21.99], [6.326, 1.908, 17.499], [4.26, 0.268, 19.04], [1.844, 0.091, 19.89], [3.008, 0.03, 23.512], [9.153, 6.532, 16.965], [0.153, 1.785, 21.499], [2.681, 8.781, 21.697], [9.044, 2.429, 17.572], [9.404, 5.28, 23.086], [6.816, 3.531, 21.99], [5.402, 1.786, 21.506], [1.55, 1.829, 15.481], [9.888, 8.286, 16.388], [3.007, 7.03, 23.511], [8.095, 8.858, 19.366], [2.68, 5.281, 21.699], [6.68, 7.871, 12.308], [6.56, 5.22, 15.61], [8.895, 5.457, 13.618], [5.186, 3.999, 15.864], [9.592, 1.026, 13.161], [0.284, 5.54, 17.269], [5.844, 9.729, 13.549], [3.522, 3.976, 16.716], [2.38, 8.004, 12.884], [3.381, 10.274, 12.307], [0.99, 1.46, 17.732], [2.537, 6.436, 14.885], [0.36, 8.192, 14.332], [3.916, 2.109, 11.358], [2.934, 5.053, 18.065], [4.771, 5.523, 19.309], [8.845, 2.994, 15.875], [4.999, 1.348, 13.67]]}, "structure_after_r2SCAN": {"cell_angstrom": [10.5, 10.5, 29.0], "elements": "O O Si Si O O O O O Si O O O Si Si Si O O Si O Si O O Si O Si O Si O O O O O O O Si Si O Si O Si Si Si O O O Si Si O Si O O O O Si O O Si O O O O O O Si O O O O O Si O Hf O O O O Hf Hf Hf O O O O O Hf O Hf O Hf O O O O Hf Hf O O Hf O O O Hf Hf Hf O O O O Hf O O Hf O O Hf Hf O O O O O O O O Hf O Hf O O O O Hf O O O Hf Hf O Hf O O Hf O O Ga Ga O Ca O Ca Ga O O O O Ca O O Ca Ga O", "tags": "010111000101001111101011001110110110000000100001010000011011101101010011221212221111212121112222121211121222112221121122122111121112122122211212111111111111111111", "positions_angstrom": [[4.548, 9.423, 6.527], [9.87, 3.542, 9.629], [1.286, 8.733, 9.136], [0.497, 2.182, 10.143], [8.577, 4.755, 15.355], [2.566, 1.814, 13.656], [8.358, 1.677, 8.698], [8.595, 7.397, 7.991], [8.01, 4.345, 7.803], [4.683, 5.338, 10.16], [7.079, 8.586, 6.038], [10.143, 1.306, 11.061], [4.397, 6.359, 8.914], [4.321, 5.8, 7.418], [3.551, 7.46, 13.951], [3.783, 1.376, 12.718], [8.795, 8.379, 10.543], [9.173, 4.216, 12.177], [9.72, 4.807, 10.815], [0.946, 1.65, 8.68], [9.343, 7.312, 9.438], [2.76, 8.645, 8.449], [5.947, 1.363, 9.931], [1.668, 5.177, 14.535], [8.089, 6.135, 5.811], [7.242, 4.876, 6.458], [9.22, 7.219, 12.925], [4.656, 2.373, 9.884], [0.794, 9.979, 12.89], [6.336, 0.711, 5.556], [4.612, 6.522, 13.181], [3.288, 5.192, 10.92], [6.229, 2.314, 7.595], [7.017, 5.446, 13.5], [2.0, 4.572, 13.067], [0.662, 1.818, 7.069], [0.393, 9.435, 6.462], [3.767, 2.085, 8.529], [6.037, 2.273, 5.997], [2.039, 2.406, 6.493], [8.977, 3.139, 8.266], [6.831, 1.205, 8.595], [2.07, 9.504, 12.104], [0.237, 0.528, 6.163], [6.647, 10.227, 7.974], [4.456, 2.57, 5.856], [3.451, 2.866, 7.112], [8.329, 8.336, 12.136], [1.895, 8.942, 6.02], [1.954, 4.54, 11.481], [9.952, 2.892, 6.984], [6.951, 3.549, 5.486], [3.434, 4.455, 7.394], [9.718, 8.455, 5.868], [8.378, 7.651, 6.403], [5.165, 3.886, 9.653], [1.648, 3.095, 10.799], [3.227, 8.516, 6.875], [4.287, 8.571, 14.808], [0.688, 5.412, 11.001], [0.162, 5.804, 14.538], [3.613, 6.975, 6.547], [2.205, 3.997, 15.506], [5.892, 5.824, 11.071], [6.135, 9.835, 6.477], [8.852, 5.871, 10.014], [0.512, 7.299, 9.313], [8.251, 9.751, 12.861], [0.296, 9.447, 8.075], [5.799, 5.492, 6.852], [6.088, 6.366, 12.575], [1.634, 9.38, 10.544], [1.944, -0.032, 21.87], [5.779, 8.722, 21.391], [9.645, 6.81, 18.754], [0.576, -0.028, 23.343], [2.296, 8.93, 17.606], [9.781, 1.718, 22.97], [1.943, 6.968, 21.869], [9.781, 8.716, 22.973], [7.681, 5.394, 17.496], [7.493, 8.673, 17.543], [9.844, 10.208, 18.795], [7.698, 2.076, 14.78], [5.824, 6.971, 23.349], [5.718, 8.517, 16.636], [8.636, -0.032, 23.398], [3.114, 1.622, 18.743], [3.056, 1.718, 21.586], [8.306, 5.176, 19.35], [1.775, 3.181, 19.582], [7.205, 3.499, 19.768], [0.576, 6.971, 23.343], [8.636, 3.469, 23.397], [4.528, 8.717, 22.974], [7.192, 6.968, 21.875], [7.28, 10.456, 19.78], [0.529, 5.224, 21.386], [0.593, 9.744, 17.258], [8.304, 1.718, 21.586], [7.306, 6.945, 19.831], [3.568, 2.069, 16.632], [6.15, 1.665, 19.202], [1.944, 3.468, 21.869], [3.307, 8.819, 19.252], [8.635, 6.967, 23.4], [5.824, -0.03, 23.347], [8.305, 5.219, 21.586], [4.76, 7.83, 18.281], [1.331, 5.212, 18.982], [8.306, 8.718, 21.587], [5.824, 3.47, 23.349], [4.528, 5.218, 22.975], [0.926, 10.476, 15.462], [9.988, 4.063, 19.325], [4.529, 1.717, 22.976], [5.925, 1.781, 15.565], [6.382, 7.0, 15.639], [0.529, 8.723, 21.386], [5.778, 5.223, 21.392], [2.286, 6.96, 19.729], [0.576, 3.47, 23.341], [3.383, 3.469, 23.397], [10.483, 2.562, 14.822], [4.546, 2.91, 19.155], [10.396, 2.046, 19.046], [5.993, 10.298, 15.704], [7.193, -0.033, 21.875], [6.582, 1.97, 17.367], [4.571, 0.214, 18.854], [2.166, 0.031, 19.776], [3.384, -0.032, 23.398], [9.542, 6.331, 16.767], [0.529, 1.723, 21.384], [3.057, 8.719, 21.583], [9.284, 2.329, 17.505], [9.78, 5.218, 22.971], [7.192, 3.469, 21.875], [5.777, 1.724, 21.391], [1.696, 1.823, 15.44], [10.158, 8.175, 16.343], [3.383, 6.968, 23.396], [8.344, 8.802, 19.229], [3.056, 5.219, 21.584], [6.74, 7.845, 12.3], [6.746, 5.24, 15.713], [8.952, 5.417, 13.576], [5.371, 4.012, 15.794], [9.608, 1.045, 13.151], [0.596, 5.3, 17.173], [5.947, 9.738, 13.513], [3.714, 3.974, 16.631], [2.494, 8.055, 12.813], [3.483, 10.34, 12.19], [1.26, 1.406, 17.641], [2.578, 6.507, 14.845], [0.428, 8.262, 14.227], [3.979, 2.232, 11.332], [3.15, 4.99, 18.014], [4.85, 5.577, 19.334], [8.976, 2.874, 15.818], [5.146, 1.37, 13.568]]}, "run_times": ["melt and quench of 2 cells with the learned potential PET-MAD, 64 runs (162 atoms): 1,924 to 5,153 s each on 4 vCPUs (AMD EPYC, Intel Xeon).", "r²SCAN relaxation, 127 runs (162 atoms): 104 to 951 s each on 16 vCPUs (AMD EPYC, Intel Xeon).", "HSE06 single point, 4 runs (162 atoms): 453 to 1,264 s each on 16 vCPUs (AMD EPYC, Intel Xeon)."]}